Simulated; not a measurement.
{"formula": "NdSmBr3", "space_group": "C2/m", "property": "band gap", "method": {"name": "HSE06, without phonons or spin–orbit coupling", "program": "our DFT code", "known_error": "In our tests on six semiconductors with 4f electrons in the core, HSE06's gap was narrower than the measured one, mostly an edge of absorption, by 0.35 eV on average and by up to 0.6."}, "notes": ["HSE06's band edges were sought on its k-mesh, at points where the ground state's bands lie at or near their edges, and where its own levels pointed to a narrower gap. So a place that symmetry doesn't fix is usually taken from those bands, and is only rough.", "Real 4f levels can lie within the gap, and absorb light below it.", "Coordinates of k are in the reciprocal axes of the conventional cell.", "The remaining notes are on the crystal's structure and ground state.", "Nd and Sm are calculated as trivalent, with their 4f electrons held in the core, so those moments and levels are left out. Their PAW files are pslibrary's, regenerated with an added f projector that was set by agreement with VASP."], "caution": "The crystal's structure or ground state is in some doubt; see the notes after the results.", "values": {"band_gap_eV": 1.0, "gap_type": "indirect", "valence_top_at": "near k = (0.02, 0.37, 0.48)", "conduction_bottom_at": "zone-boundary point k = (0, 0, 0.5)", "least_direct_gap_eV": 1.13, "least_direct_gap_at": "zone-boundary point k = (1, 0, −0.5)"}, "structure": {"cell": {"a": 16.201, "b": 4.039, "c": 10.862, "beta": 118.04}, "sites": [["Nd", "4i", 0.1375, 0, 0.2912], ["Sm", "4i", 0.4135, 0, 0.0507], ["Br", "4i", 0.0509, 0, 0.7325], ["Br", "4i", 0.2306, 0, 0.1174], ["Br", "4i", 0.3458, 0, 0.4872]], "relaxed_in": "r²SCAN+rVV10", "starting_structure": "a calculated one from the Alexandria database"}, "ground_state": {"method": "r²SCAN+rVV10", "program": "our DFT code", "energy_above_hull_meV_per_atom": 0, "band_gap_eV": 0.64, "magnetic_order_without_4f_moments": "none"}, "notes_on_the_results": {"notes": ["The remaining notes are on the crystal's structure and ground state.", "The crystal's strongest bonds, judged by their lengths, formed layers before its relaxation, and now form a three-dimensional network.", "Sm's empty 4f level may really lie below the conduction band, and narrow the gap. Sm is really divalent in salts such as its diiodide, but is held trivalent here. This crystal's salt-forming anions can't take three electrons from each Sm, so it may really hold Sm²⁺, with another gap, volume and energy, or lie above a mixture that does. Nd is really divalent in salts such as its diiodide, but is held trivalent here. This crystal's salt-forming anions can't take three electrons from each Nd, so it may really hold Nd²⁺, with another gap, volume and energy, or lie above a mixture that does."]}, "run_times": {"this_property": ["Our DFT code, HSE06 single point with band energies (10 atoms, 54 k-points, bands at 10 k-points): 3.2 min on 16 vCPUs (AMD EPYC)."]}}